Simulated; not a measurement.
{"formula": "FrMnFeF6", "space_group": "Imma", "property": "electric field gradients and quadrupole couplings", "method": {"name": "r²SCAN+U (U = 1.7 eV on Mn and 2.5 eV on Fe)", "program": "dft", "known_error": "In our tests on 74 crystals, none a known magnet or with a U, 83 quadrupole couplings lay typically 10% from the measured ones, but small ones can be far off, and in four salts with nearly degenerate d orbitals Fe's Mössbauer splittings were mostly 1.6 to 3 times too large."}, "notes": ["The gradients are for atoms at rest. Vzz is the tensor's principal value of largest size. A coupling is the size of eQVzz/h, for the isotope's tabulated quadrupole moment Q (Stone, IAEA, INDC(NDS)-0833, 2021). A site's number counts its element's sites in the structure's order.", "We haven't compared a gradient at Fr with measurement, so the known error doesn't cover it.", "The gradients are those of the magnetic state, whose order, uneven filling of the orbitals or slight distortion can give a site a gradient or an asymmetry that the structure's symmetry forbids. Where it makes a site's atoms differ, the largest is given. An NQR line leaves out the hyperfine field of that order, which would split it.", "The values leave out spin–orbit coupling.", "The remaining notes are on the crystal's structure and ground state.", "Nearly all the compounds of Fr from which the hull is built are copies of like elements' compounds, so a missing competing phase is likelier than usual.", "In our tests on five chlorides and bromides, the gap in r²SCAN with a U was up to 1.5 eV too narrow. We have tested no fluoride, whose gap may be several eV too narrow.", "r²SCAN+U can choose the wrong magnetic order, or give one to a crystal that really has none."], "structure": {"cell": {"a": 7.544, "b": 7.519, "c": 10.63}, "sites": [["Fr", "4e", 0, 0.25, 0.6251], ["Mn", "4c", 0.25, 0.25, 0.25], ["Fe", "4a", 0, 0, 0], ["F", "4e", 0, 0.25, 0.3294], ["F", "4e", 0, 0.25, 0.9434], ["F", "16j", 0.1818, 0.0461, 0.1229]], "relaxed_in": "r²SCAN+U (U = 1.7 eV on Mn and 2.5 eV on Fe)", "starting_structure": "a guess, made by putting other elements into another crystal's structure, with its cell estimated from like compounds, by learned potentials and a fit to DFT's volumes"}, "values": {"sites": {"Fr": {"Vzz_1e21_V_per_m2": 1.74, "asymmetry": 0.67}, "Mn": {"Vzz_1e21_V_per_m2": -2.9, "asymmetry": 0.33, "Vzz_axis": "towards a neighbouring F", "isotope": "55Mn", "quadrupole_coupling_size_MHz": 23.2, "highest_NQR_line_MHz": 6.81}, "Fe": {"Vzz_1e21_V_per_m2": 4.17, "asymmetry": 0.19}, "F1": {"Vzz_1e21_V_per_m2": 5.19, "asymmetry": 0.48}, "F2": {"Vzz_1e21_V_per_m2": 8.68, "asymmetry": 0.28}, "F3": {"Vzz_1e21_V_per_m2": 7.4, "asymmetry": 0.37}}}, "ground_state": {"method": "r²SCAN+U", "program": "dft", "energy_above_hull_meV_per_atom": 0, "magnetic_order": "ferrimagnetic"}, "notes_on_the_results": {"notes": ["By Löwdin's projections, Mn's d orbitals hold 5.17 electrons, and dxy + dx²−y² − (dxz + dyz)/2 − dz² is −0.02, with z along the axis of Vzz. These counts move charge from anions to cations, so they compare only between sites with like neighbours, and to about 0.03 electron. A positive imbalance makes Vzz more positive, but uneven p orbitals, which aren't counted, often outweigh it."]}, "run_times": {"this_property": ["r²SCAN+U single point with electric field gradients (18 atoms, 5×5×5 k-mesh, spin-polarised): 25 s on 16 vCPUs (Intel Xeon).", "r²SCAN+U single point (18 atoms, 5×5×5 k-mesh, spin-polarised): 31 s on 16 vCPUs (Intel Xeon).", "Together these used 15 vCPU-minutes."]}}